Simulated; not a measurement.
{"formula": "C4H10O2SSn", "space_group": "Pnma", "property": "electric field gradients and quadrupole couplings", "method": {"name": "r²SCAN+rVV10", "program": "dft", "known_error": "In our tests on 74 crystals, 83 quadrupole couplings of various elements lay typically 10% from the measured ones, and within 25% four times in five, though small ones can be far off."}, "notes": ["The gradients are for atoms at rest. Vzz is the tensor's principal value of largest size. A coupling is the size of eQVzz/h, for the isotope's tabulated quadrupole moment Q (Stone, IAEA, INDC(NDS)-0833, 2021). A site's number counts its element's sites in the structure's order.", "Spin–orbit coupling is left out, which can move the gradients at and beside Sn. In our tests it moved some heavy elements' by next to nothing, and Bi's in Bi₂Se₃ by over half.", "Our tests had no ²H. Where water or a CH₃, NH₃ or NH₄ group turns, a measured coupling is an average, and can be far smaller.", "The remaining notes are on the crystal's structure and ground state.", "The gap in r²SCAN+rVV10 is typically 20 to 30% too narrow, by our tests."], "caution": "Some of these results are doubtful; see the notes after them.", "values": {"sites": {"Sn": {"Vzz_1e21_V_per_m2": -39.7, "asymmetry": 0.84}, "H1": {"Vzz_1e21_V_per_m2": 2.85, "asymmetry": 0.03, "isotope": "2H", "quadrupole_coupling_size_MHz": 0.197, "highest_NQR_line_MHz": 0.149}, "H2": {"Vzz_1e21_V_per_m2": 2.25, "asymmetry": 0.09, "isotope": "2H", "quadrupole_coupling_size_MHz": 0.155, "highest_NQR_line_MHz": 0.12}, "H3": {"Vzz_1e21_V_per_m2": 2.84, "asymmetry": 0.02, "isotope": "2H", "quadrupole_coupling_size_MHz": 0.196, "highest_NQR_line_MHz": 0.148}, "H4": {"Vzz_1e21_V_per_m2": 2.89, "asymmetry": 0.02, "isotope": "2H", "quadrupole_coupling_size_MHz": 0.2, "highest_NQR_line_MHz": 0.151}, "H5": {"Vzz_1e21_V_per_m2": 2.78, "asymmetry": 0.05, "isotope": "2H", "quadrupole_coupling_size_MHz": 0.192, "highest_NQR_line_MHz": 0.146}, "H6": {"Vzz_1e21_V_per_m2": 2.9, "asymmetry": 0.02, "isotope": "2H", "quadrupole_coupling_size_MHz": 0.2, "highest_NQR_line_MHz": 0.151}, "C1": {"Vzz_1e21_V_per_m2": 0.96, "asymmetry": 0.21}, "C2": {"Vzz_1e21_V_per_m2": 4.2, "asymmetry": 0.51}, "C3": {"Vzz_1e21_V_per_m2": 0.73, "asymmetry": 0.11}, "O1": {"Vzz_1e21_V_per_m2": -10.8, "asymmetry": 0.93, "Vzz_axis": "at 85° to its shortest bond (to C)", "isotope": "17O", "quadrupole_coupling_size_MHz": 6.66, "highest_NQR_line_MHz": 1.78}, "O2": {"Vzz_1e21_V_per_m2": 9.71, "asymmetry": 0.98, "isotope": "17O", "quadrupole_coupling_size_MHz": 6.01, "highest_NQR_line_MHz": 1.59}, "S": {"Vzz_1e21_V_per_m2": -17.6, "asymmetry": 0.79, "isotope": "33S", "quadrupole_coupling_size_MHz": 29.6, "highest_NQR_line_MHz": 16.3}}}, "structure": {"cell": {"a": 9.514, "b": 7.633, "c": 10.673}, "sites": [["Sn", "4c", 0.0906, 0.25, 0.1854], ["H", "4c", 0.2214, 0.25, 0.6091], ["H", "4c", 0.1759, 0.25, 0.9286], ["H", "8d", -0.0141, 0.0836, 0.8353], ["H", "8d", 0.0486, 0.0015, 0.6886], ["H", "8d", 0.1222, 0.1342, 0.4944], ["H", "8d", 0.1312, 0.5645, 0.2944], ["C", "4c", 0.1865, 0.25, 0.5121], ["C", "4c", 0.3087, 0.25, 0.4239], ["C", "8d", 0.0406, 0.5071, 0.2476], ["O", "4c", 0.2892, 0.25, 0.3068], ["O", "4c", 0.4328, 0.25, 0.4681], ["S", "4c", 0.2707, 0.25, 0.022]], "relaxed_in": "r²SCAN+rVV10", "starting_structure": "a measured one from the Crystallography Open Database"}, "ground_state": {"method": "r²SCAN+rVV10", "program": "dft", "energy_above_hull_meV_per_atom": 127, "magnetic_order": "none"}, "notes_on_the_results": {"notes": ["By Löwdin's projections, O1's p orbital along the axis of Vzz holds 1.79 electrons, and the two across it 1.53 each on average; O2's p orbital along the axis of Vzz holds 1.44 electrons, and the two across it 1.69 each on average. These counts move charge from anions to cations, so they compare only between sites with like neighbours, and to about 0.03 electron. In our tests such counts followed large changes of a gradient, but not always those of about 10%.", "Where the asymmetry is near 1, Vzz's sign and axis say little."]}, "run_times": {"this_property": ["r²SCAN+rVV10 single point with electric field gradients (72 atoms, 54 k-points): 21 s on 16 vCPUs (AMD EPYC).", "r²SCAN+rVV10 single point (72 atoms, 54 k-points): 30 s on 16 vCPUs (AMD EPYC).", "Together these used 14 vCPU-minutes."]}}